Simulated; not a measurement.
{"formula": "Sr2SnO4", "space_group": "I4/mmm", "property": "self-trapping of a carrier as a small polaron", "of": {"carrier": "electron"}, "method": {"name": "r²SCAN supercell at one k-point, searched from several distortions in PBEsol, with the carrier's self-interaction avoided by taking its energy from an orbital of the distorted, neutral cell and its forces from a run with a twentieth of it", "program": "VASP 6.6.1, with our DFT code for the permittivities", "known_error": "In 34 cases in oxides and halides, of which only three were free holes, it agreed with measurement on whether a carrier traps itself."}, "notes": ["A starting distortion around a single atom was calculated for Sr and Sn, and for no other element.", "The values leave out spin–orbit coupling.", "The remaining notes are on the crystal's structure and ground state.", "The gap in r²SCAN is typically 20 to 30% too narrow, by our tests."], "values": {"trapping_energy_eV": 0.0}, "structure": {"cell": {"a": 4.057, "c": 12.622}, "sites": [["Sr", "4e", 0, 0, 0.3537], ["Sn", "2a", 0, 0, 0], ["O", "4c", 0, 0.5, 0], ["O", "4e", 0, 0, 0.1633]], "relaxed_in": "r²SCAN", "starting_structure": "a calculated one from the Materials Project"}, "ground_state": {"method": "r²SCAN", "program": "our DFT code", "energy_above_hull_meV_per_atom": 6, "magnetic_order": "none"}, "notes_on_the_results": {"notes": ["The supercell has 63 atoms, and its images lie 10.7 Å apart. In that cell, at one mean-value k-point, away from Γ, VASP relaxed three starting distortions with PBEsol, in which none bound the electron, and then the likeliest of them with r²SCAN. In r²SCAN, at that k-point, the undistorted cell's lowest empty orbital is 48% on Sn, 45% on O and 7% on Sr, counting only what lies within spheres about the atoms, which would miss much of it if it is s-like.", "No self-trapped electron was found. From the likeliest starting structure it spread too far to count as localised in both functionals, even when the forces that it exerts on the atoms were artificially increased. So the trapping energy is given as 0. A large polaron, wider than the cell, isn't ruled out.", "The remaining notes are on the crystal's structure and ground state.", "The crystal lies 6 meV per atom above another structure of this formula, one from the Materials Project in space group P4_2/ncm."]}, "run_times": {"this_property": ["Our DFT code, r²SCAN single point (7 atoms, 100 k-points): 3 s on 4 vCPUs (AMD EPYC).", "Our DFT code, r²SCAN DFPT Γ-point phonons, permittivity and Born charges with their ground state (7 atoms, 100 k-points, further k-points of its own for the field's response): 16 s on 4 vCPUs (AMD EPYC).", "pydefect, finite-size charge corrections, 2 runs: 2 to 3 s each on 4 vCPUs (AMD EPYC)."]}}